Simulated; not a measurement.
{"formula": "Sc2Ni6Al", "space_group": "P-3m1", "property": "orbital make-up of the electronic states", "method": {"name": "r²SCAN, with Löwdin's projections of the states", "program": "our DFT code", "known_error": "In our tests on 61 crystals, our DFT code and VASP agreed within 0.05 eV on a centre and 1 point on a share nine times in ten, but another choice of orbitals often changes a share by 10 to 60% of itself, and typically moves a centre by 0.1 eV, or by 0.3 for an early metal's d and 0.7 for a metal's p."}, "notes": ["Our DFT code projects the states on free atoms' orbitals, made orthogonal by Löwdin's method, and our own script averages over energy, so counts and shares are approximate.", "A shell's centre is the mean energy of the middle 80% of its filled states, over all its element's atoms, and its marks are the means around their 10% and 90% points. Its count includes its share of the bonds, so a formally empty shell has one too.", "Energies are from the Fermi level, and states are counted down to −12 eV, or −17 for Sc 3d and Al 3p. A shell may have gaps between its marks, so its centre is a mean and needn't be a level. Weight in a distant band can pull a mark far out, and the centre too.", "Densities of states are of both spins, and are converged to about 5%, except beside narrow peaks and in dips. Those at the Fermi level are averaged over about 0.1 eV, so beside a steep edge they take in its tail.", "The rest of the states lies in shells that aren't named, such as most elements' outer s, or in no orbital, as between the atoms. Most metals' empty p shells aren't projected on, so their neighbours' counts and shares take in part of that weight.", "The d shell of Sc is wide enough to take in part of the neighbours' states, so its weight in the filled states and at the Fermi level can be too high."], "values": {"filled_shells": {"Sc 3d": {"electrons_per_atom": 1.9, "centre_eV": -2.27, "lower_mark_eV": -4.5, "upper_mark_eV": -0.5}, "Ni 3d": {"electrons_per_atom": 8.9, "centre_eV": -1.88, "lower_mark_eV": -3.3, "upper_mark_eV": -0.6}, "Al 3p": {"electrons_per_atom": 2.6, "centre_eV": -3.41, "lower_mark_eV": -5.6, "upper_mark_eV": -1.1}}, "states_at_the_fermi_level_per_eV_per_atom": 0.55, "mean_states_per_eV_per_atom_in_ranges_from_the_fermi_level": {"−1.5 to 0 eV": 1.78, "−0.3 to 0 eV": 0.91, "0 to 0.3 eV": 0.5, "0 to 1.5 eV": 0.55}, "shares_at_the_fermi_level_percent": {"Ni 3d": 63, "Sc 3d": 12, "Al 3p": 6, "the rest": 19}, "states_at_the_fermi_level_per_eV_per_atom_of_its_element": {"Sc 3d": 0.3, "Ni 3d": 0.52, "Al 3p": 0.3}}, "structure": {"cell": {"a": 5.038, "c": 5.397}, "sites": [["Sc", "2d", "1/3", "2/3", 0.162], ["Ni", "6i", 0.1751, 0.8249, 0.6715], ["Al", "1a", 0, 0, 0]], "relaxed_in": "r²SCAN", "starting_structure": "a calculated one from the Alexandria database"}, "ground_state": {"method": "r²SCAN", "program": "our DFT code", "energy_above_hull_meV_per_atom": 81, "magnetic_order": "none"}, "notes_on_the_results": {"notes": ["Within 1.5 eV of the Fermi level the density of states, per eV and atom and averaged over about 0.1 eV, is highest (2.74) at −1.20 eV. Within 1.5 eV of the Fermi level it is lowest (0.37) at +0.45 eV."]}, "run_times": {"this_property": ["Our DFT code, r²SCAN single point with density of states (9 atoms, 448 k-points, 2,700-point k-mesh for the density of states): 15 s on 16 vCPUs (AMD EPYC)."]}}